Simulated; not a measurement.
{"formula": "Hg2SO4", "space_group": "P2/c", "property": "relaxed structure and ground state", "method": {"name": "vdW-DF-cx", "program": "VASP 6.6.1", "in_general": "The crystal is relaxed with density functional theory in VASP, a plane-wave PAW code, using vdW-DF-cx, a nonlocal van der Waals functional, with spin. DFT starts from a learned potential's guess (PET-MAD or PET-OMat) where that lies near the starting structure, and from the starting structure too where the guess goes far. A few collinear magnetic orders are tried wherever a moment survives, and the relaxation keeps the starting symmetry unless such an order lowers it. All this is at 0 K, for perfectly ordered crystals, without zero-point energy, spin–orbit coupling or a Hubbard U. VASP gives the energies, forces and stresses, and our own optimiser moves the atoms and the cell, with the stress corrected for the finite cutoff."}, "values": {"volume_Å3_per_atom": 16.94, "density_g_per_cm3": 6.96, "formation_energy_eV_per_atom": -0.967, "band_gap_eV": 2.14, "least_direct_gap_eV": 2.81, "magnetic_order": "none"}, "structure": {"cell": {"a": 6.277, "b": 4.466, "c": 8.468, "beta": 92.34}, "sites": [["Hg", "4g", 0.3103, 0.0706, 0.0302], ["S", "2e", 0, 0.4389, 0.25], ["O", "4g", 0.0031, 0.2348, 0.1049], ["O", "4g", 0.1992, 0.3873, 0.7608]], "relaxed_in": "vdW-DF-cx", "starting_structure": "a measured one from the Crystallography Open Database", "before_relaxation": {"space_group": "P2/c", "cell": {"a": 6.277, "b": 4.429, "c": 8.36, "beta": 91.7}, "sites": [["Hg", "4g", 0.3068, 0.0529, 0.0203], ["S", "2e", 0, 0.4326, 0.25], ["O", "4g", 0.0038, 0.228, 0.1058], ["O", "4g", 0.1943, 0.3901, 0.7586]]}}, "measured": ["Measured at 295 K: a = 6.277 Å, b = 4.429 Å, c = 8.360 Å and β = 91.70° (Weil, Acta Crystallographica E, 2014; COD 2239823). The relaxed volume is 2.1% larger. In the measured cell, the relaxed fractional coordinates put every atom within 0.12 Å of its measured place."], "notes_on_the_results": {"notes": ["Relaxed Hg₂SO₄: space group P2/c, 14 atoms in the primitive cell, 16.94 Å³ per atom, 6.96 g/cm³", "Neighbours: Hg has 3 O (1 at 2.18, 1 at 2.62 and 1 at 2.75 Å) and 1 Hg at 2.54 Å [HgO₃, with angles of 69, 75 and 83°; 1 more O at 2.93 Å]. S has 4 O (2 at 1.47 and 2 at 1.53 Å). O1 has 1 S at 1.53 Å and 2 Hg at 2.18 and 2.62 Å. O2 has 1 S at 1.47 Å and 1 Hg at 2.75 Å (S–O–Hg 121°).", "The strongest bonds, judged by their lengths, form chains, and the shortest contact between those is Hg–O at 2.62 Å.", "Formation energy: −0.967 eV per atom, from β-Hg (space group I4/mmm; vdW-DF-cx puts this form 13 meV per atom lower than α-Hg), orthorhombic S₈ (space group Fddd) and O₂ molecules.", "Magnetism: no moments survive from a start with parallel spins.", "Band gap (vdW-DF-cx): 2.14 eV, indirect, from the zone-boundary point k = (0.5, 0.5, 0) to the zone-boundary point k = (0.5, 0, 0). The least direct gap is 2.81 eV, at a point near k = (0.5, 0.06, 0). Here k is in the reciprocal axes of the conventional cell."]}, "run_times": {"this_calculation": ["VASP, vdW-DF-cx single point (14 atoms, 24 k-points, spin-polarised, light settings): 54 s on 16 vCPUs (AMD EPYC).", "The learned potential PET-OMat, finite-difference Hessian to precondition DFT's relaxation, 2 runs (14 atoms): 10 to 12 s each on 4 vCPUs (AMD EPYC).", "VASP, vdW-DF-cx relaxation, 2 runs (14 atoms): 3.3 min (24 k-points, 5 steps) and 6.7 min (90 k-points, 3 steps) on 16 vCPUs.", "VASP, vdW-DF-cx single point with band energies (14 atoms, 48 k-points, bands at 122 k-points): 3.0 min on 16 vCPUs (AMD EPYC).", "Together these used 3.7 vCPU-hours."]}}